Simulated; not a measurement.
{"material": "ZrO2 with Zn on 3.12% of the cation sites and compensating vacancies on 1.56% of the O sites, as a (001) film at 0% biaxial strain", "wanted": "its permittivity, stiffness and piezoelectric constants", "series": ["ZrO2 with 1 X on cation sites and 1 anion vacancy, in a cell of 32 formula units, as a (001) film at 0% strain: the element X changes", "ZrO2 with 1 Zn on cation sites and 1 anion vacancy, in a cell of 32 formula units, as a (001) film: the strain changes"], "method": "Plane-wave PAW DFT in our DFT code, at 0 K, in a neutral periodic cell of 32 formula units, Zr31ZnO63, with a smooth cutoff centred at 570 eV (510 in HSE06). Structures were searched with the learned potential PET-MAD, and relaxed on the forces of r²SCAN+rVV10. The cations are in one fixed quasi-random arrangement. Vacancies and guest anions are on the lowest sites that a search of each stress-free phase found. The search for the tetragonal phase leans against forms in which Hf and Zr lose their eighth bond, so such a form can lie lower. The film is a bulk cell with no surfaces, whose plane is held at this strain from the same composition's stress-free polar phase (positive is tensile). It can stretch and shear out of that plane. The other phases are clamped to that plane, each in the lowest of the orientations that fit it best. One that wasn't found may last in an orientation that fits less well. Values in r²SCAN, PBEsol and LDA are each relaxed again in that functional, on its own lattice. Gaps are between the last filled and the first empty level on four k-points that include Γ, after a search for lower electronic states, and HSE06's are on the r²SCAN+rVV10 structures. Optical permittivities and Born charges are by perturbation theory, on k-points that our DFT code refines. The ions' harmonic response, the stiffness and the Berry phases are by finite differences on the k-point (¼, ¼, ¼).", "definitions": "Permittivities are relative and at fixed strain, stiffnesses are at fixed field, and piezoelectric constants are the proper ones. All are those of one domain, with no part from moving walls, hopping defects or a change of phase. Axes 1, 2 and 3 are x, y and z, which lie along or near each cell's a, b and c. In the polar phase a is the long axis, and c points along the polarisation as counted from the fluorite structure. The tetragonal phase has a cell like the fluorite's, and its fourfold axis is that of its largest shift, which is usually a. d33f is along the normal of the film, with the plane across it clamped. A mean is a third of the trace. Stiffnesses are the slopes of the stress in the strained state, and C13 is that of σ3. The effective polar frequency is that at which one vibration with all the Born charges' strength would give the ions' part of the permittivity. The shifts are means along axis 3, for a field or a strain along it, and linearity is tested only there. Coordinations are Hoppe's effective ones.", "known_errors": ["Mean errors of r²SCAN+rVV10 against measurements at room temperature, with marks that were set beforehand: monoclinic and polar fluorites' static permittivity, 17% on 4 values (mark 25%); bulk yttria-stabilised zirconia's static permittivity, 21% on 4 values (mark 20%) and 44% on 1 change with doping, which misses; doped tetragonal and cubic films' static permittivity, 41% on 6 values (mark 25%), which misses; yttria-stabilised zirconia's optical permittivity, 9% on 1 value (mark 10%).", "For HfO2 and its alloys alone, the sizes were off by these amounts: static permittivity −31 to +145% (8 values).", "For ZrO2 and its alloys alone, the sizes were off by these amounts: static permittivity −11 to +27% (6 values); optical permittivity +9% (1 value).", "Laboratories differ by up to about half on these permittivities. Stiffnesses, piezoelectric constants, strained films and uncompensated vacancies weren't checked against measurements.", "Against denser k-meshes, in one or two doped cells, the semilocal permittivities, stiffnesses and e33 moved by 0.2% at most, and the shears' e by under 2%, but the one k-point splits tetragonal HfO2's two equal principal values by up to 6%.", "In 16 polar cells VASP, along our DFT code's patterns of shifts, differed on average by 2.9% in the ions' part of ε33, 3.7% in e33 and 0.6% in C33.", "In 3 doped hafnias, the standard deviation between two or three quasi-random arrangements was 0 to 2% in the monoclinic phase's mean static permittivity, 1 to 5% in the polar one's, 18 to 39% in the tetragonal one's and 7 to 43% in e33.", "In 5 doped zirconias, the standard deviation between two or three quasi-random arrangements was 0 to 1% in the monoclinic phase's mean static permittivity, 1 to 10% in the polar one's, 2 to 7% in the tetragonal one's and 3 to 32% in e33."], "phases": {"polar orthorhombic (Pca2₁)": {"mean_static_permittivity": {"r²SCAN+rVV10": 25.1, "r²SCAN": 25.8, "PBEsol": 26.4, "LDA": 24.7}, "static_permittivity_normal_to_the_film": {"r²SCAN+rVV10": 27.8, "r²SCAN": 28.5, "PBEsol": 28.5, "LDA": 26.9}, "static_permittivity_11_22_33": {"r²SCAN+rVV10": [21.1, 26.4, 27.8], "r²SCAN": [21.5, 27.4, 28.5], "PBEsol": [22.3, 28.3, 28.5], "LDA": [21.0, 26.4, 26.9]}, "mean_optical_permittivity": {"r²SCAN+rVV10": 5.01, "r²SCAN": 4.98, "PBEsol": 5.46, "LDA": 5.45}, "e33_C_per_m2": {"r²SCAN+rVV10": -1.51, "r²SCAN": -1.31, "PBEsol": -1.42, "LDA": -1.67}, "e31_C_per_m2": {"r²SCAN+rVV10": -1.61, "r²SCAN": -1.86, "PBEsol": -1.51, "LDA": -1.14}, "e32_C_per_m2": {"r²SCAN+rVV10": -1.93, "r²SCAN": -1.89, "PBEsol": -1.81, "LDA": -1.77}, "e15_C_per_m2": {"r²SCAN+rVV10": -0.22, "r²SCAN": -0.26, "PBEsol": -0.22, "LDA": -0.14}, "e24_C_per_m2": {"r²SCAN+rVV10": 0.68, "r²SCAN": 0.69, "PBEsol": 0.73, "LDA": 0.74}, "d33f_pm_per_V": {"r²SCAN+rVV10": -4.1, "r²SCAN": -3.52, "PBEsol": -3.98, "LDA": -4.53}, "C11_C22_C33_GPa": {"r²SCAN+rVV10": [351, 370, 370], "r²SCAN": [331, 370, 374], "PBEsol": [341, 358, 358], "LDA": [375, 376, 370]}, "C23_C13_C12_GPa": {"r²SCAN+rVV10": [124, 107, 136], "r²SCAN": [124, 100, 126], "PBEsol": [123, 108, 134], "LDA": [130, 123, 154]}, "C44_C55_C66_GPa": {"r²SCAN+rVV10": [80, 79, 114], "r²SCAN": [78, 74, 109], "PBEsol": [74, 75, 108], "LDA": [79, 82, 117]}, "gap_eV": {"r²SCAN+rVV10": 3.86, "r²SCAN": 3.93, "PBEsol": 3.48, "LDA": 3.44, "HSE06": 5.04}, "lattice_constants_A": {"r²SCAN+rVV10": [5.264, 5.058, 5.095], "r²SCAN": [5.28, 5.07, 5.109], "PBEsol": [5.251, 5.049, 5.083], "LDA": [5.206, 5.014, 5.043]}, "what_explains_them_in_r²SCAN+rVV10": {"volume_per_cation_site_A3": 33.91, "density_g_per_cm3": 5.969, "by_element": {"Zn": {"coordination": 5.0, "bond_A": 2.084, "bader_charge_e": 1.36, "mean_born_charge_e": 2.42, "shift_against_O_pm_per_MV_per_cm": 1.32, "shift_against_O_pm_per_percent_of_strain": -2.51}, "Zr": {"coordination": 6.7, "bond_A": 2.142, "bader_charge_e": 2.69, "mean_born_charge_e": 5.35, "shift_against_O_pm_per_MV_per_cm": 0.95, "shift_against_O_pm_per_percent_of_strain": -1.1}, "O": {"coordination": 3.4, "bond_A": 2.14, "bader_charge_e": -1.34, "mean_born_charge_e": -2.67}}, "mean_stress_in_the_plane_GPa": 0.0, "anions'_mean_polar_shift_A": 0.272, "vacancies'_and_guest_anions'_sites": [{"what": "anion vacancy", "bonded_sites": ["Zn", "Zr", "Zr"], "nearest_dopant_A": 2.0}], "effective_polar_frequency_per_cm": 302, "ions'_part_of_the_permittivity_33": {"linear": 22.8, "between fields of ±1 MV/cm": 22.9}, "with_the_ions_clamped": {"e33_C_per_m2": 0.62, "C33_GPa": 416}, "ions'_part_of_e33_C_per_m2": {"linear": -2.13, "between strains of ±0.5%": -2.13}}}, "tetragonal (P4₂/nmc)": {"orientation": "It has its fourfold axis in the film's plane.", "mean_static_permittivity": {"r²SCAN+rVV10": 49.0, "r²SCAN": 55.9, "PBEsol": 54.0, "LDA": 43.3}, "static_permittivity_normal_to_the_film": {"r²SCAN+rVV10": 65.0, "r²SCAN": 75.8, "PBEsol": 71.9, "LDA": 55.2}, "static_permittivity's_principal_values": {"r²SCAN+rVV10": [18.6, 62.4, 66.0], "r²SCAN": [18.6, 70.8, 78.5], "PBEsol": [19.9, 69.9, 72.3], "LDA": [20.1, 54.3, 55.6]}, "mean_optical_permittivity": {"r²SCAN+rVV10": 5.03, "r²SCAN": 5.0, "PBEsol": 5.49, "LDA": 5.49}, "gap_eV": {"r²SCAN+rVV10": 4.41, "r²SCAN": 4.45, "PBEsol": 3.97, "LDA": 3.96, "HSE06": 5.54}, "lattice_constants_A": {"r²SCAN+rVV10": [5.264, 5.058, 5.08], "r²SCAN": [5.28, 5.07, 5.094], "PBEsol": [5.251, 5.049, 5.067], "LDA": [5.206, 5.014, 5.023]}, "share_of_Hf_and_Zr_with_eight_bonds_of_those_that_vacancies_allow": {"r²SCAN+rVV10": 1.0, "r²SCAN": 1.0, "PBEsol": 1.0, "LDA": 1.0}, "what_explains_them_in_r²SCAN+rVV10": {"volume_per_cation_site_A3": 33.82, "density_g_per_cm3": 5.987, "by_element": {"Zn": {"coordination": 3.7, "bond_A": 1.972, "bader_charge_e": 1.35, "mean_born_charge_e": 2.33, "shift_against_O_pm_per_MV_per_cm": 2.95}, "Zr": {"coordination": 6.4, "bond_A": 2.146, "bader_charge_e": 2.69, "mean_born_charge_e": 5.4, "shift_against_O_pm_per_MV_per_cm": 2.47}, "O": {"coordination": 3.2, "bond_A": 2.141, "bader_charge_e": -1.35, "mean_born_charge_e": -2.69}}, "mean_stress_in_the_plane_GPa": 1.1, "anions'_mean_tetragonal_shift_along_a_b_c_A": [0.28, 0.02, 0.02], "vacancies'_and_guest_anions'_sites": [{"what": "anion vacancy", "bonded_sites": ["Zn", "Zr", "Zr", "Zr"], "nearest_dopant_A": 2.1}], "effective_polar_frequency_per_cm": 205, "ions'_part_of_the_permittivity_33": {"linear": 59.8, "between fields of ±1 MV/cm": 59.6}}}, "monoclinic (P2₁/c)": {"orientation": "It has its long axis (when stress-free) along the film's normal and its twofold axis in the film's plane.", "mean_static_permittivity": {"r²SCAN+rVV10": 19.6, "r²SCAN": 20.1, "PBEsol": 20.5, "LDA": 19.3}, "static_permittivity_normal_to_the_film": {"r²SCAN+rVV10": 16.5, "r²SCAN": 17.0, "PBEsol": 17.2, "LDA": 16.2}, "static_permittivity's_principal_values": {"r²SCAN+rVV10": [16.2, 21.0, 21.6], "r²SCAN": [16.6, 21.7, 21.9], "PBEsol": [16.9, 22.0, 22.6], "LDA": [16.0, 20.5, 21.4]}, "mean_optical_permittivity": {"r²SCAN+rVV10": 4.87, "r²SCAN": 4.83, "PBEsol": 5.28, "LDA": 5.27}, "gap_eV": {"r²SCAN+rVV10": 4.18, "r²SCAN": 4.18, "PBEsol": 3.62, "LDA": 3.61, "HSE06": 5.3}, "lattice_constants_A": {"r²SCAN+rVV10": [5.264, 5.058, 5.281], "r²SCAN": [5.28, 5.07, 5.311], "PBEsol": [5.251, 5.049, 5.287], "LDA": [5.206, 5.014, 5.24]}, "what_explains_them_in_r²SCAN+rVV10": {"angles_deg": [98.7, 89.9, 90.0], "volume_per_cation_site_A3": 34.75, "density_g_per_cm3": 5.825, "by_element": {"Zn": {"coordination": 5.5, "bond_A": 2.121, "bader_charge_e": 1.37, "mean_born_charge_e": 2.49, "shift_against_O_pm_per_MV_per_cm": 0.84}, "Zr": {"coordination": 6.6, "bond_A": 2.137, "bader_charge_e": 2.68, "mean_born_charge_e": 5.27, "shift_against_O_pm_per_MV_per_cm": 0.47}, "O": {"coordination": 3.4, "bond_A": 2.137, "bader_charge_e": -1.34, "mean_born_charge_e": -2.64}}, "mean_stress_in_the_plane_GPa": -0.8, "vacancies'_and_guest_anions'_sites": [{"what": "anion vacancy", "bonded_sites": ["Zn", "Zr", "Zr"], "nearest_dopant_A": 2.1}], "effective_polar_frequency_per_cm": 348, "ions'_part_of_the_permittivity_33": {"linear": 11.9, "between fields of ±1 MV/cm": 11.9}}}}, "r²SCAN+rVV10_structure_of_the_polar_phase": {"cell_A": [[10.527, 0.0, 0.0], [0.0, 10.117, 0.0], [0.012, -0.004, 10.19]], "fractional_positions": {"Zn": "0.9663 0.9779 0.9791", "Zr": "0.9838 0.9917 0.5035; 0.0133 0.7611 0.7547; 0.0149 0.7612 0.2493; 0.9856 0.4877 0.9989; 0.9838 0.4961 0.5034; 0.0149 0.2572 0.7483; 0.0101 0.2647 0.2658; 0.7653 0.9908 0.7490; 0.7725 0.9907 0.2455; 0.7356 0.7581 0.0019; 0.7347 0.7598 0.4998; 0.7657 0.4905 0.7519; 0.7658 0.4935 0.2490; 0.7384 0.2534 0.0018; 0.7334 0.2573 0.4998; 0.4841 0.9897 0.0013; 0.4834 0.9903 0.5012; 0.5151 0.7584 0.7501; 0.5161 0.7603 0.2524; 0.4903 0.4946 0.9991; 0.4843 0.4921 0.4985; 0.5175 0.2585 0.7489; 0.5174 0.2572 0.2503; 0.2613 0.9894 0.7560; 0.2630 0.9893 0.2533; 0.2320 0.7604 0.0032; 0.2329 0.7592 0.5023; 0.2643 0.4964 0.7479; 0.2650 0.4925 0.2462; 0.2525 0.2619 0.9889; 0.2367 0.2581 0.4994", "O": "0.8588 0.8488 0.8677; 0.8832 0.8542 0.6225; 0.8666 0.8582 0.3744; 0.8794 0.8454 0.1248; 0.9344 0.5869 0.8212; 0.8156 0.5911 0.5718; 0.9324 0.5912 0.3223; 0.8157 0.5847 0.0668; 0.8680 0.3513 0.8759; 0.8835 0.3564 0.6248; 0.8654 0.3578 0.3773; 0.8896 0.3542 0.1276; 0.9325 0.0882 0.8032; 0.8131 0.0884 0.5655; 0.9357 0.0912 0.3227; 0.8384 0.0953 0.0716; 0.6127 0.8933 0.8755; 0.6327 0.8934 0.6245; 0.6163 0.8948 0.3750; 0.6347 0.8961 0.1244; 0.6806 0.6564 0.8207; 0.5655 0.6605 0.5681; 0.6830 0.6596 0.3199; 0.5670 0.6604 0.0731; 0.6182 0.3922 0.8745; 0.6342 0.3939 0.6243; 0.6155 0.3935 0.3741; 0.6387 0.3912 0.1240; 0.6816 0.1569 0.8228; 0.5662 0.1588 0.5710; 0.6860 0.1600 0.3168; 0.5694 0.1559 0.0715; 0.3641 0.8569 0.8769; 0.3820 0.8572 0.6274; 0.3662 0.8550 0.3770; 0.3860 0.8569 0.1261; 0.4329 0.5922 0.8204; 0.3172 0.5915 0.5702; 0.4319 0.5894 0.3174; 0.3156 0.5860 0.0678; 0.3711 0.3609 0.8694; 0.3850 0.3563 0.6222; 0.3640 0.3567 0.3708; 0.3916 0.3569 0.1203; 0.4271 0.0967 0.8278; 0.3151 0.0912 0.5744; 0.4323 0.0914 0.3228; 0.3064 0.0909 0.0726; 0.1124 0.8930 0.8822; 0.1320 0.8951 0.6293; 0.1156 0.8934 0.3800; 0.1393 0.8855 0.1336; 0.1822 0.6617 0.8212; 0.0672 0.6603 0.5744; 0.1839 0.6571 0.3240; 0.0713 0.6468 0.0781; 0.1207 0.3947 0.8749; 0.1356 0.3939 0.6239; 0.1150 0.3977 0.3751; 0.1345 0.3586 0.1222; 0.1779 0.1577 0.8288; 0.0662 0.1630 0.5660; 0.1791 0.1588 0.3178"}}, "run_times": ["one phase's search with PET-MAD, and its r²SCAN+rVV10 relaxations in our DFT code, 6 runs (95 atoms): 318 to 1,210 s each on 8 vCPUs (AMD EPYC).", "one phase's r²SCAN+rVV10 relaxations in our DFT code as a clamped film, with starts and steps from PET-MAD, 3 runs (95 atoms): 101 to 227 s each on 8 vCPUs (AMD EPYC).", "r²SCAN+rVV10 relaxations and responses to fields and strains, for 3 phases, in our DFT code (95 atoms): 2,212 s on 16 vCPUs (AMD EPYC).", "the phases relaxed again in r²SCAN, in our DFT code, with steps from PET-MAD (95 atoms): 213 s on 8 vCPUs (AMD EPYC).", "r²SCAN relaxations and responses to fields and strains, for 3 phases, in our DFT code (95 atoms): 1,191 s on 16 vCPUs (AMD EPYC).", "the phases relaxed again in PBEsol, in our DFT code, with steps from PET-MAD (95 atoms): 125 s on 8 vCPUs (AMD EPYC).", "PBEsol relaxations and responses to fields and strains, for 3 phases, in our DFT code (95 atoms): 2,718 s on 16 vCPUs (Intel Xeon).", "the phases relaxed again in LDA, in our DFT code, with steps from PET-MAD (95 atoms): 130 s on 8 vCPUs (AMD EPYC).", "LDA relaxations and responses to fields and strains, for 3 phases, in our DFT code (95 atoms): 854 s on 16 vCPUs (AMD EPYC).", "HSE06 single points in our DFT code, with a search for lower electronic states (95 atoms): 23 s on one H100."]}